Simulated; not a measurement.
{"formula": "La2Pt2Sb", "space_group": "P4/mbm", "property": "orbital make-up of the electronic states", "method": {"name": "r²SCAN, with Löwdin's projections of the states", "program": "our DFT code", "known_error": "In our tests on 61 crystals, our DFT code and VASP agreed within 0.05 eV on a centre and 1 point on a share nine times in ten, but another choice of orbitals often changes a share by 10 to 60% of itself, and typically moves a centre by 0.1 eV, or by 0.3 for an early metal's d and 0.7 for a metal's p."}, "notes": ["Our DFT code projects the states on free atoms' orbitals, made orthogonal by Löwdin's method, and our own script averages over energy, so counts and shares are approximate.", "A shell's centre is the mean energy of the middle 80% of its filled states, over all its element's atoms, and its marks are the means around their 10% and 90% points. Its count includes its share of the bonds, so a formally empty shell has one too.", "Energies are from the Fermi level, and states are counted down to −12 eV, or −17 for La 5d, Sb 5s and Sb 5p. A shell may have gaps between its marks, so its centre is a mean and needn't be a level. Weight in a distant band can pull a mark far out, and the centre too.", "Densities of states are of both spins, and are converged to about 5%, except beside narrow peaks and in dips. Those at the Fermi level are averaged over about 0.1 eV, so beside a steep edge they take in its tail.", "The rest of the states lies in shells that aren't named, such as most elements' outer s, or in no orbital, as between the atoms. Most metals' empty p shells aren't projected on, so their neighbours' counts and shares take in part of that weight.", "The d shell of La is wide enough to take in part of the neighbours' states, so its weight in the filled states and at the Fermi level can be too high.", "The f shell of La is empty in the free atom, so its count is mixed in from other states, and its weight in the filled states and at the Fermi level depends much on the projection.", "These states are calculated without spin–orbit coupling, which would split Pt 5d and Sb 5p."], "values": {"filled_shells": {"La 5d": {"electrons_per_atom": 2.1, "centre_eV": -2.96, "lower_mark_eV": -6.0, "upper_mark_eV": -0.4}, "La 4f": {"electrons_per_atom": 0.2, "centre_eV": -2.15, "lower_mark_eV": -4.1, "upper_mark_eV": -0.3}, "Pt 5d": {"electrons_per_atom": 9.0, "centre_eV": -3.27, "lower_mark_eV": -4.4, "upper_mark_eV": -1.9}, "Sb 5s": {"electrons_per_atom": 1.6, "centre_eV": -9.37, "lower_mark_eV": -9.8, "upper_mark_eV": -5.0}, "Sb 5p": {"electrons_per_atom": 3.5, "centre_eV": -2.71, "lower_mark_eV": -4.8, "upper_mark_eV": -0.5}}, "states_at_the_fermi_level_per_eV_per_atom": 0.59, "mean_states_per_eV_per_atom_in_ranges_from_the_fermi_level": {"−1.5 to 0 eV": 0.52, "−0.3 to 0 eV": 0.55, "0 to 0.3 eV": 0.61, "0 to 1.5 eV": 0.57}, "shares_at_the_fermi_level_percent": {"La 5d": 43, "Sb 5p": 18, "Pt 5d": 14, "La 4f": 6, "Sb 5s": 1, "the rest": 17}, "states_at_the_fermi_level_per_eV_per_atom_of_its_element": {"La 5d": 0.64, "La 4f": 0.09, "Pt 5d": 0.21, "Sb 5s": 0.023, "Sb 5p": 0.54}}, "structure": {"cell": {"a": 7.785, "c": 4.089}, "sites": [["La", "4g", 0.1795, 0.6795, 0], ["Pt", "4h", 0.374, 0.874, 0.5], ["Sb", "2b", 0, 0, 0.5]], "relaxed_in": "r²SCAN", "starting_structure": "a calculated one from the Alexandria database"}, "ground_state": {"method": "r²SCAN", "program": "our DFT code", "energy_above_hull_meV_per_atom": 65, "magnetic_order": "none"}, "notes_on_the_results": {"notes": ["Within 1.5 eV of the Fermi level the density of states, per eV and atom and averaged over about 0.1 eV, is highest (0.78) at the upper end of that range. Within 1.5 eV of the Fermi level it is lowest (0.37) at +0.50 eV."]}, "run_times": {"this_property": ["Our DFT code, r²SCAN single point with density of states (10 atoms, 225 k-points, 1,296-point k-mesh for the density of states): 21 s on 16 vCPUs (AMD EPYC)."]}}